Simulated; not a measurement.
{"formula": "RbMnAcBr6", "space_group": "P-31c", "property": "altermagnetism and spin splitting", "method": {"name": "r²SCAN+U+rVV10 (U = 1.7 eV on Mn)", "program": "dft", "known_error": "Its classing of a given order agreed with a second analysis for all 137 antiferromagnets in our tests, so it is as sure as the calculated order and structure."}, "notes": ["These values belong to the calculated collinear order, which may well not be the real one, and another order would have others.", "The values leave out spin–orbit coupling.", "The remaining notes are on the crystal's structure and ground state.", "In our tests on five chlorides and bromides, the gap in r²SCAN with a U was up to 1.5 eV too narrow.", "r²SCAN+U+rVV10 can choose the wrong magnetic order, or give one to a crystal that really has none."], "caution": "The crystal's structure or ground state is in some doubt; see the notes after the results.", "values": {"is_altermagnet": false, "largest_spin_moment_within_a_sphere_μB": 4.58}, "structure": {"cell": {"a": 7.493, "c": 14.023}, "sites": [["Rb", "2b", 0, 0, 0], ["Mn", "2c", "1/3", "2/3", 0.25], ["Ac", "2d", "2/3", "1/3", 0.25], ["Br", "12i", 0.0332, 0.3875, 0.1345]], "relaxed_in": "r²SCAN+U+rVV10 (U = 1.7 eV on Mn)", "starting_structure": "a calculated one from the Alexandria database"}, "ground_state": {"method": "r²SCAN+U+rVV10", "program": "dft", "energy_above_hull_meV_per_atom": 96, "magnetic_order": "antiferromagnetic", "kind_of_order_is_decided_in_this_method": false}, "notes_on_the_results": {"notes": ["In the calculated order, spins are parallel out to 7.49 Å, and opposed in all of the Mn–Mn pairs at 8.24 Å and in all at 11.14 Å. The real crystal's pattern can be another.", "It isn't an altermagnet, since an inversion takes one spin's atoms to the other's, which makes the two spins' bands the same at every k-point. None of the orders that were searched is one.", "The remaining notes are on the crystal's structure and ground state.", "The magnetic order is undecided, since the lowest states are too close to rank with confidence. The spins lie 7.5 Å or more apart and hardly couple, so they would be paramagnetic at all but the lowest temperatures.", "The gap depends on the order: in r²SCAN+U+rVV10 and on the same k-points, another state, with a net moment of 5.0 μB per formula unit, has a gap that is 0.11 eV narrower."]}}